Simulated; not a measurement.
{"material": "amorphous SiO₂/largely crystalline HfO₂ with an oxide layer of 75% Ga and 25% Sm", "family": "dipole layers between amorphous silica and largely crystalline hafnia", "design": {"dopant": "Ga", "codopant": "Sm", "share": 25}, "added_cations_1e14_per_cm2": {"Ga": 5.44, "Sm": 1.81}, "method": "Learned potentials made this structure. NEP89 quenched the two films, and PET-MAD relaxed them, and then, with every mass set to 25 u, melted the middle of the stack at 5000 K, held it at 3200 K for 4.5 ps, cooled it to 1400 K in 9 ps and then to 100 K, and relaxed it. r²SCAN in our DFT code at 500 eV (PAW, Γ point, dipole correction) then relaxed it for up to 12 steps, towards 0.12 eV/Å. Atoms tagged 0 stayed where the potentials put them, and those tagged 2 moved as one body. The undoped stacks' and crystalline oxides' values were calculated beforehand in our DFT code, with the same PAW files. A threshold shift is the vacuum step of a blank, which is the same stack with a layer of HfO₂, less this stack's. The learned potential is poor for open 4f shells, so it melted Y in place of Sm, and only the DFT relaxation tells the two apart. There Sm is trivalent, with its 4f electrons held in the core, so their levels are left out of the gap.", "check_against_measurements": "This method missed its check: for six elements, differences between mean shifts were 0.32 V off, where 0.25 was allowed and predicting no change gives 0.44. That supports a large change's direction, and not its size. The other quantities are unchecked. No measured shift was compared for Ga. No measured shift was compared for Sm.", "limits": "There is no silicon channel, gate metal or fixed charge, and the layer was put at the interface by hand. The potentials have no explicit long-range electrostatics. PET-MAD's energies favour large dipoles more than r²SCAN's do, so it probably exaggerates differences between layers. The slab's free faces can set its gap. The melt's height is fixed by an assumed volume for each oxide, which the added thickness mostly repeats.", "note": "This is one small glass. Its step scatters from glass to glass by 0.6 to 1.2 V, depending on the layer, so only the mean of many is a prediction. A state's shares are as our DFT code divides it among the atoms, and another division would give other shares.", "caution": "Some of these results are doubtful; see the notes after them.", "zero_of_the_shifts": "The blank only adds HfO₂ to HfO₂, which should shift nothing, yet its vacuum step lies 0.26 ± 0.05 V from that of the stack with no layer, for an unknown cause. So the zero of these shifts is unsure by about that much, and those from the blank were mostly more negative than the measured ones. This layer's mean shift is negative from the blank and positive from the stack with no layer, so the calculation doesn't show which way it moves a threshold.", "threshold_shift_of_all_cells_V": {"mean": -0.118, "standard_error": 0.086, "cells": 127, "mean_from_the_stack_with_no_layer": 0.145}, "r2SCAN": {"vacuum_step_hafnia_less_silica_eV": -1.179, "slab_gap_eV": 4.242, "highest_filled_state_shares": {"O": 0.95, "Si": 0.0, "Hf": 0.05, "Sm": 0.0, "Ga": 0.0}, "lowest_empty_state_shares": {"O": 0.59, "Si": 0.07, "Hf": 0.06, "Sm": 0.03, "Ga": 0.25}, "threshold_shift_V": 0.163, "largest_force_left_eV_per_angstrom": 0.098, "dopants": {"Ga": {"effective_coordination_number": 4.08, "oxygen_bond_angstrom": 1.869, "share_of_its_oxygens_on_Si": 0.67, "share_of_its_oxygens_on_Hf": 0.42}, "Sm": {"effective_coordination_number": 5.52, "oxygen_bond_angstrom": 2.322, "share_of_its_oxygens_on_Si": 0.5, "share_of_its_oxygens_on_Hf": 0.5}}, "Si_O_Si_bridges": 39, "oxygens_on_one_Si": 18, "O_O_bonds": 0}, "structure_from_the_learned_potentials": {"cell_angstrom": [10.5, 10.5, 29.0], "elements": "O Si O O O Si Si Si Si O O Si O O O O Si O O O O O O Si O Si O O O O O Si O O O O Si O O Si O O Si O Si Si O O O Si Si Si Si O Si Si O Si O O O Si Si O O O O O O O O O O Hf O O O Hf Hf Hf O O O Hf O O O O Hf Hf Hf Hf O Hf Hf O O O O O Hf Hf O O O Hf Hf Hf O O O O O O O Hf O O O O O O O Hf O O Hf Hf Hf O O Hf O O O O Hf O O O O O O Hf Sm O Sm O O Ga O Ga O O Ga Ga O O Ga O O O O Ga", "tags": "10011101111111000001100011010111011110101011100001010001110100000111000122221112212121111111212211222121222122221112111221121212211122112211221211111111111111111111", "positions_angstrom": [[5.58, 8.982, 9.344], [4.524, 10.298, 5.972], [1.972, 4.996, 6.518], [3.368, 10.341, 10.099], [2.325, 3.903, 11.018], [10.104, 4.394, 16.292], [3.104, 3.962, 7.088], [0.053, 6.317, 12.404], [6.427, 7.849, 10.105], [1.096, 9.023, 9.944], [9.436, 5.104, 12.412], [0.62, 1.164, 12.894], [1.157, 2.705, 12.973], [7.273, 4.726, 10.929], [4.598, 0.019, 7.61], [3.506, 0.895, 5.308], [0.924, 6.164, 6.983], [7.426, 4.479, 6.365], [9.435, 8.549, 8.682], [1.38, 5.468, 12.819], [7.802, 8.004, 10.898], [1.912, 10.171, 6.913], [0.801, 6.593, 8.552], [9.848, 1.529, 6.316], [10.256, 7.492, 13.47], [4.937, 8.149, 15.156], [3.828, 8.836, 5.748], [7.053, 1.431, 11.322], [4.62, 3.964, 6.421], [3.395, 3.922, 13.618], [5.496, 7.697, 11.493], [0.152, 7.768, 9.518], [3.237, 8.404, 8.266], [7.286, 6.318, 13.31], [2.89, 8.31, 11.721], [3.786, 6.032, 10.619], [2.197, 9.592, 10.981], [7.57, 10.186, 7.565], [5.068, 6.564, 15.607], [2.565, 8.672, 6.792], [9.654, 1.263, 12.181], [9.697, 3.078, 6.723], [7.86, 5.058, 12.494], [1.604, 0.211, 11.96], [3.982, 7.111, 11.808], [2.15, 1.126, 6.192], [9.974, 0.565, 7.629], [9.91, 5.659, 6.599], [6.497, 2.114, 6.952], [3.586, 4.471, 10.178], [7.138, 0.727, 6.382], [8.365, 0.48, 11.544], [8.919, 4.444, 7.071], [8.658, 4.427, 8.689], [4.135, 9.626, 8.895], [7.259, 5.068, 9.301], [6.74, 6.584, 9.111], [2.082, 3.986, 12.641], [6.092, 4.233, 8.567], [0.688, 0.524, 14.361], [2.488, 2.455, 7.087], [8.942, 10.105, 8.447], [6.124, 3.7, 7.024], [1.508, 7.546, 6.309], [8.492, 1.073, 5.537], [4.165, 6.528, 13.269], [8.748, 0.121, 9.982], [10.446, 6.937, 10.903], [3.309, 4.565, 8.553], [6.03, 0.002, 5.436], [0.724, 1.404, 5.459], [4.785, 3.518, 10.732], [3.462, 2.812, 21.874], [5.212, 3.929, 22.155], [10.465, 5.339, 21.673], [5.205, 5.3, 23.624], [10.396, 7.13, 18.085], [6.921, 0.431, 19.527], [6.961, 5.724, 19.625], [6.965, 1.346, 23.264], [6.962, 0.09, 21.682], [7.14, 1.133, 15.143], [1.711, 0.05, 23.636], [5.151, 3.065, 18.426], [6.959, 8.063, 21.865], [5.236, 9.507, 19.622], [1.769, 9.487, 20.021], [8.652, 1.515, 19.821], [1.628, 8.286, 18.279], [3.388, 0.366, 19.401], [10.413, 5.719, 19.598], [1.81, 3.072, 18.172], [3.45, 5.34, 21.673], [8.594, 2.991, 18.398], [8.716, 3.928, 22.158], [8.709, 5.303, 23.625], [7.508, 9.956, 17.8], [8.675, 6.81, 19.865], [8.717, 0.05, 23.634], [5.212, 0.051, 23.638], [5.21, 9.181, 22.165], [3.458, 5.789, 19.552], [3.459, 0.088, 21.681], [3.503, 1.94, 17.851], [10.464, 2.813, 21.875], [3.456, 6.591, 23.258], [1.712, 3.93, 22.161], [10.489, 0.533, 19.582], [10.464, 0.091, 21.677], [10.458, 8.065, 21.868], [5.216, 2.493, 23.684], [1.704, 7.743, 23.688], [6.902, 4.527, 17.962], [3.525, 4.437, 18.068], [5.128, 1.528, 19.786], [3.463, 1.344, 23.264], [5.254, 4.23, 20.043], [1.209, 8.206, 16.125], [8.65, 4.211, 20.037], [1.715, 2.493, 23.692], [5.21, 7.741, 23.686], [9.87, 4.635, 17.917], [5.46, 8.947, 16.559], [6.957, 6.594, 23.254], [10.419, 9.672, 18.15], [6.955, 5.339, 21.669], [7.244, 9.807, 15.812], [8.71, 9.181, 22.161], [10.464, 1.342, 23.265], [5.942, 4.163, 15.302], [5.251, 6.766, 19.824], [8.79, 8.348, 18.387], [6.966, 2.814, 21.871], [8.706, 7.743, 23.685], [6.974, 7.199, 17.973], [1.554, 4.238, 19.833], [1.708, 9.181, 22.162], [3.458, 8.064, 21.874], [6.328, 8.581, 14.327], [3.507, 7.374, 18.147], [1.709, 5.301, 23.635], [8.713, 2.494, 23.691], [8.607, 9.484, 20.057], [10.458, 6.595, 23.258], [2.147, 10.026, 15.542], [10.423, 2.079, 18.125], [7.195, 5.885, 16.134], [8.672, 8.338, 16.023], [6.856, 1.976, 18.026], [5.229, 8.097, 18.36], [9.616, 5.765, 15.57], [7.237, 8.184, 12.668], [7.976, 9.876, 12.679], [1.677, 6.771, 19.782], [4.546, 5.117, 14.37], [6.302, 2.988, 11.442], [7.257, 3.62, 13.079], [1.78, 1.558, 19.701], [10.241, 7.528, 15.296], [8.719, 3.455, 16.029], [2.774, 9.94, 17.689], [3.676, 8.921, 14.622], [1.083, 3.79, 16.293], [7.25, 2.889, 14.89]]}, "structure_after_r2SCAN": {"cell_angstrom": [10.5, 10.5, 29.0], "elements": "O Si O O O Si Si Si Si O O Si O O O O Si O O O O O O Si O Si O O O O O Si O O O O Si O O Si O O Si O Si Si O O O Si Si Si Si O Si Si O Si O O O Si Si O O O O O O O O O O Hf O O O Hf Hf Hf O O O Hf O O O O Hf Hf Hf Hf O Hf Hf O O O O O Hf Hf O O O Hf Hf Hf O O O O O O O Hf O O O O O O O Hf O O Hf Hf Hf O O Hf O O O O Hf O O O O O O Hf Sm O Sm O O Ga O Ga O O Ga Ga O O Ga O O O O Ga", "tags": "10011101111111000001100011010111011110101011100001010001110100000111000122221112212121111111212211222121222122221112111221121212211122112211221211111111111111111111", "positions_angstrom": [[5.586, 9.014, 9.326], [4.524, 10.298, 5.972], [1.972, 4.996, 6.518], [3.325, 10.414, 10.035], [2.133, 4.095, 10.974], [9.625, 4.746, 16.028], [3.104, 3.962, 7.088], [-0.16, 6.468, 12.371], [6.4, 7.841, 10.052], [1.048, 9.094, 9.856], [9.228, 5.252, 12.39], [0.354, 1.286, 12.707], [0.822, 2.839, 12.74], [7.16, 4.805, 10.87], [4.598, 0.019, 7.61], [3.506, 0.895, 5.308], [0.924, 6.164, 6.983], [7.426, 4.479, 6.365], [9.435, 8.549, 8.682], [1.138, 5.608, 12.831], [7.735, 7.971, 10.914], [1.912, 10.171, 6.913], [0.801, 6.593, 8.552], [9.848, 1.529, 6.316], [9.985, 7.728, 13.305], [4.439, 8.287, 14.909], [3.828, 8.836, 5.748], [6.854, 1.515, 11.128], [4.62, 3.964, 6.421], [3.0, 3.964, 13.64], [5.398, 7.691, 11.397], [0.152, 7.792, 9.482], [3.237, 8.404, 8.266], [7.044, 6.399, 13.271], [2.806, 8.425, 11.6], [3.632, 6.164, 10.453], [2.108, 9.715, 10.898], [7.57, 10.186, 7.565], [4.488, 6.759, 15.509], [2.565, 8.672, 6.792], [9.395, 1.332, 12.019], [9.697, 3.078, 6.723], [7.658, 5.166, 12.442], [1.436, 0.33, 11.85], [3.841, 7.195, 11.666], [2.15, 1.126, 6.192], [9.974, 0.565, 7.629], [9.91, 5.659, 6.599], [6.497, 2.114, 6.952], [3.446, 4.576, 10.171], [7.138, 0.727, 6.382], [8.113, 0.529, 11.446], [8.919, 4.444, 7.071], [8.658, 4.427, 8.689], [4.135, 9.626, 8.895], [7.256, 5.105, 9.251], [6.756, 6.623, 9.017], [1.78, 4.118, 12.572], [6.092, 4.233, 8.567], [0.322, 0.724, 14.192], [2.488, 2.455, 7.087], [8.942, 10.105, 8.447], [6.124, 3.7, 7.024], [1.508, 7.546, 6.309], [8.492, 1.073, 5.537], [3.944, 6.536, 13.09], [8.601, 0.078, 9.954], [10.376, 6.982, 10.841], [3.309, 4.565, 8.553], [6.03, 0.002, 5.436], [0.724, 1.404, 5.459], [4.61, 3.66, 10.817], [2.833, 3.31, 21.566], [4.583, 4.426, 21.848], [9.836, 5.836, 21.366], [4.576, 5.797, 23.316], [9.822, 7.557, 17.765], [6.333, 0.875, 19.197], [6.365, 6.203, 19.328], [6.336, 1.843, 22.957], [6.334, 0.587, 21.375], [6.575, 1.363, 14.844], [1.082, 0.547, 23.329], [4.584, 3.521, 18.099], [6.33, 8.56, 21.558], [4.642, 9.963, 19.323], [1.135, 9.98, 19.746], [8.041, 1.97, 19.541], [1.051, 8.737, 18.027], [2.822, 0.849, 19.15], [9.834, 6.17, 19.295], [1.25, 3.492, 17.893], [2.821, 5.837, 21.366], [8.017, 3.437, 18.144], [8.086, 4.425, 21.85], [8.08, 5.8, 23.317], [6.907, 10.352, 17.467], [8.097, 7.273, 19.563], [8.088, 0.548, 23.327], [4.583, 0.548, 23.33], [4.58, 9.678, 21.857], [2.859, 6.223, 19.245], [2.83, 0.586, 21.373], [2.938, 2.364, 17.547], [9.835, 3.31, 21.568], [2.826, 7.088, 22.951], [1.084, 4.428, 21.854], [9.901, 0.983, 19.281], [9.835, 0.588, 21.369], [9.829, 8.562, 21.561], [4.587, 2.99, 23.377], [1.076, 8.241, 23.381], [6.37, 4.955, 17.719], [2.931, 4.865, 17.757], [4.566, 2.006, 19.478], [2.834, 1.841, 22.957], [4.635, 4.701, 19.722], [0.806, 8.646, 15.907], [8.063, 4.695, 19.747], [1.086, 2.99, 23.384], [4.581, 8.238, 23.379], [9.379, 5.024, 17.64], [4.832, 9.291, 16.228], [6.328, 7.091, 22.946], [9.833, 10.107, 17.87], [6.326, 5.836, 21.362], [6.714, 10.061, 15.514], [8.081, 9.678, 21.853], [9.835, 1.839, 22.957], [5.455, 4.351, 15.211], [4.646, 7.229, 19.531], [8.221, 8.786, 18.104], [6.337, 3.311, 21.563], [8.076, 8.24, 23.378], [6.398, 7.66, 17.683], [0.98, 4.707, 19.544], [1.079, 9.678, 21.854], [2.829, 8.561, 21.567], [5.93, 8.576, 14.187], [2.908, 7.785, 17.854], [1.08, 5.798, 23.328], [8.084, 2.991, 23.384], [7.984, 9.954, 19.748], [9.829, 7.092, 22.951], [1.998, 10.412, 15.277], [9.832, 2.503, 17.855], [6.788, 6.258, 15.821], [8.224, 8.692, 15.756], [6.29, 2.408, 17.69], [4.62, 8.534, 18.069], [9.223, 6.131, 15.316], [7.004, 8.243, 12.609], [7.62, 9.984, 12.61], [1.081, 7.234, 19.509], [4.052, 5.243, 14.353], [6.156, 3.079, 11.374], [7.014, 3.746, 13.008], [1.197, 2.026, 19.407], [9.851, 7.912, 15.126], [8.21, 3.846, 15.805], [2.292, 10.339, 17.502], [3.247, 9.006, 14.192], [0.575, 4.1, 15.99], [6.762, 3.12, 14.802]]}, "notes_on_the_results": {"known_limit": "Where our DFT code holds a lanthanide's 4f shell in the core, it uses pslibrary's PAW files with an added f projector. That projector was set by agreement with VASP, so a repeat in VASP isn't wholly independent. "}, "run_times": ["melt and quench of 2 cells with the learned potential PET-MAD, 64 runs (164 atoms): 2,119 to 5,181 s each on 4 vCPUs (AMD EPYC, Intel Xeon).", "r²SCAN relaxation in our DFT code, 128 runs (164 atoms): 123 to 855 s each on 16 vCPUs (AMD EPYC, Intel Xeon).", "HSE06 single point in our DFT code, 4 runs (164 atoms): 440 to 937 s each on 16 vCPUs (AMD EPYC, Intel Xeon)."]}